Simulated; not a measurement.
{"formula": "Hf3Fe4Ge2Si2", "space_group": "Immm", "property": "orbital make-up of the electronic states", "method": {"name": "r²SCAN, with Löwdin's projections of the states", "program": "our DFT code", "known_error": "In our tests on 61 crystals, our DFT code and VASP agreed within 0.05 eV on a centre and 1 point on a share nine times in ten, but another choice of orbitals often changes a share by 10 to 60% of itself, and typically moves a centre by 0.1 eV, or by 0.3 for an early metal's d and 0.7 for a metal's p."}, "notes": ["Our DFT code projects the states on free atoms' orbitals, made orthogonal by Löwdin's method, and our own script averages over energy, so counts and shares are approximate.", "A shell's centre is the mean energy of the middle 80% of its filled states, over all its element's atoms, and its marks are the means around their 10% and 90% points. Its count includes its share of the bonds, so a formally empty shell has one too.", "Energies are from the Fermi level, and states are counted down to −12 eV, or −17 for Hf 5d, Ge 4s, Ge 4p and Si 3p. A shell may have gaps between its marks, so its centre is a mean and needn't be a level. Weight in a distant band can pull a mark far out, and the centre too.", "Densities of states are of both spins, and are converged to about 5%, except beside narrow peaks and in dips. Those at the Fermi level are averaged over about 0.1 eV, so beside a steep edge they take in its tail.", "The rest of the states lies in shells that aren't named, such as most elements' outer s, or in no orbital, as between the atoms. Most metals' empty p shells aren't projected on, so their neighbours' counts and shares take in part of that weight.", "These states are calculated without spin–orbit coupling, which would split Hf 5d.", "The remaining notes are on the crystal's structure and ground state.", "r²SCAN puts the magnetic metals Cr, Fe and Co too low in energy beside many of their compounds, so one that has been made can seem unstable, most of all where that element is among its competing phases.", "r²SCAN can give a metal moments that are too large, or that the real one lacks, and can choose the wrong order."], "caution": "The crystal's structure or ground state is in some doubt; see the notes after the results.", "structure": {"cell": {"a": 3.859, "b": 6.55, "c": 12.853}, "sites": [["Hf", "2a", 0, 0, 0], ["Hf", "4j", 0.5, 0, 0.3727], ["Fe", "8l", 0, 0.3125, 0.322], ["Ge", "4h", 0, 0.1996, 0.5], ["Si", "4i", 0, 0, 0.2208]], "relaxed_in": "r²SCAN", "starting_structure": "a calculated one from the Open Quantum Materials Database"}, "values": {"filled_shells": {"Hf 5d": {"electrons_per_atom": 3.2, "centre_eV": -2.83, "lower_mark_eV": -7.5, "upper_mark_eV": -0.6}, "Fe 3d": {"electrons_per_atom": 6.8, "centre_eV": -2.52, "lower_mark_eV": -4.5, "upper_mark_eV": -0.7}, "Ge 4s": {"electrons_per_atom": 1.3, "centre_eV": -9.59, "lower_mark_eV": -11.5, "upper_mark_eV": -5.6}, "Ge 4p": {"electrons_per_atom": 3.1, "centre_eV": -3.67, "lower_mark_eV": -6.8, "upper_mark_eV": -1.4}, "Si 3p": {"electrons_per_atom": 3.2, "centre_eV": -3.99, "lower_mark_eV": -6.1, "upper_mark_eV": -1.5}}, "states_at_the_fermi_level_per_eV_per_atom": 0.49, "mean_states_per_eV_per_atom_in_ranges_from_the_fermi_level": {"−1.5 to 0 eV": 0.73, "−0.3 to 0 eV": 0.56, "0 to 0.3 eV": 0.5, "0 to 1.5 eV": 0.6}, "shares_at_the_fermi_level_percent": {"Fe 3d": 60, "Hf 5d": 25, "Si 3p": 5, "Ge 4p": 4, "the rest": 5}, "states_at_the_fermi_level_per_eV_per_atom_of_its_element": {"Hf 5d": 0.46, "Fe 3d": 0.82, "Ge 4s": 0.008, "Ge 4p": 0.11, "Si 3p": 0.12}}, "ground_state": {"method": "r²SCAN", "program": "our DFT code", "energy_above_hull_meV_per_atom": 24, "magnetic_order": "antiferromagnetic"}, "notes_on_the_results": {"notes": ["Within 1.5 eV of the Fermi level the density of states, per eV and atom and averaged over about 0.1 eV, is highest (1.09) at −1.10 eV. Within 1.5 eV of the Fermi level it is lowest (0.39) at the upper end of that range.", "The remaining notes are on the crystal's structure and ground state.", "In its magnetic order, a distortion shifts atoms by up to 0.03 Å, which is averaged out in the structure that is given."]}, "run_times": {"this_property": ["Our DFT code, r²SCAN single point with density of states (22 atoms, 6×6×6 k-mesh, 1,210-point k-mesh for the density of states, spin-polarised): 2.6 min on 16 vCPUs (AMD EPYC)."]}}